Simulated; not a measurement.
{"formula": "PaPu4O10", "space_group": "I4/m", "property": "band gap", "method": {"name": "HSE06, without phonons or spin–orbit coupling", "program": "dft", "known_error": "In our tests on four magnetic dioxides of actinides, HSE06 missed the measured gap by 0.3 eV on average."}, "notes": ["The least direct gap is taken within one spin.", "HSE06 with spin–orbit coupling isn't set up here for magnets.", "Spin–orbit coupling, which is left out, splits a partly filled f shell, and may change this gap markedly.", "Coordinates of k are in the reciprocal axes of the conventional cell.", "The remaining notes are on the crystal's structure and ground state.", "Few compounds of Pa have been made, so a missing competing phase is likelier than usual.", "A partly filled 5f shell has several states in r²SCAN, and a calculation can end in one that is up to 0.1 eV per atom above the lowest, with another gap and another ranking of the magnetic orders.", "r²SCAN can give a metal moments that are too large, or that the real one lacks, and can choose the wrong order."], "caution": "The crystal's structure or ground state is in some doubt; see the notes after the results.", "structure": {"cell": {"a": 8.578, "c": 5.403}, "sites": [["Pa", "2a", 0, 0, 0], ["Pu", "8h", 0.1992, 0.4009, 0], ["O", "4d", 0, 0.5, 0.25], ["O", "16i", 0.0992, 0.1947, 0.2459]], "relaxed_in": "r²SCAN", "starting_structure": "a calculated one from the Alexandria database"}, "values": {"band_gap_eV": 0.12, "gap_type": "indirect", "valence_top_at": "zone-boundary point k = (1, 0, 0)", "conduction_bottom_at": "zone-boundary point k = (0.5, 0, 0.5)", "least_direct_gap_eV": 0.19, "least_direct_gap_at": "zone-boundary point k = (0.5, 0.5, 0)", "band_gap_with_spin_orbit_eV": null}, "ground_state": {"method": "r²SCAN", "program": "dft", "energy_above_hull_meV_per_atom": 0, "band_gap_eV": 0.0, "band_gap_with_spin_orbit_eV": 0.0, "magnetic_order": "ferromagnetic", "kind_of_order_is_decided_in_this_method": false}, "notes_on_the_results": {"notes": ["Both edges belong to the majority spin.", "The remaining notes are on the crystal's structure and ground state.", "The ground state's moments on plutonium are the spins alone, without the orbital moments that spin–orbit coupling brings. The real moments on plutonium, and their order, may be quite different, or they may vanish.", "A distortion to a lower symmetry shifts atoms by up to 0.02 Å, which is averaged out in the structure that is given.", "The ground state's Fermi level lies about 0.2 eV above a gap of about 0.7 eV, with 1 electron between them for every 15 atoms. r²SCAN puts the filled 5f levels of protactinium and plutonium too high and the empty ones too low, which can close a gap, and then makes its magnetic order unreliable. Such salts are usually insulators, so the real crystal may well have a gap."]}, "run_times": {"this_property": ["HSE06 single point with band energies, 3 runs (15 atoms, 80 k-points, bands at 8 k-points, spin-polarised): 42 to 70 min each on 16 vCPUs, summing to 2.8 h.", "PBEsol+U single point, 2 runs (15 atoms, 3×3×3 k-mesh, spin-polarised): 61 to 73 s each on 4 vCPUs (Intel Xeon).", "PBEsol+U search for the lowest filling of the orbitals (15 atoms, 3×3×3 k-mesh, spin-polarised, light settings): 9.3 min on 4 vCPUs (Intel Xeon).", "Together these used 45 vCPU-hours."]}}